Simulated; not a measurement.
{"reaction": "[Fe(H₂O)₆]³⁺ + C₃H₃NS ⇌ [Fe(C₃H₃NS)(H₂O)₅]³⁺ + H₂O", "what": "Binding of C₃H₃NS, to give Fe(III) with 1 × thiazole, at a net charge of +3", "ligand": {"name": "thiazole", "as_a_neutral_molecule": "C₃H₃NS", "SMILES_without_its_movable_protons,_and_with_its_donors_numbered": "c1c[n:1]cs1"}, "about": "An equilibrium in water at 25 °C and infinite dilution, of the sort that decides what wet etches, cleans and polishes dissolve and keep in solution. A complex here has one central atom, and is given in its lowest form found, with whatever number of bound waters that has. Ions and ligands are crossed to fill series, so many of these species would really precipitate, polymerise or react further, or form too slowly to be seen, and none of that is considered.", "series": ["Binding of C₃H₃NS, to give M(III) with 1 × thiazole, at a net charge of +3", "Binding of L, with a charge of 0, to give Fe(III) with 1 × L, at a net charge of +3", "Binding of C₃H₃NS, to give Fe(III) with n × thiazole, at a net charge of +3"], "method": {"solvent": "There are two models of the water, both inside a continuum. The fuller one gives each solute 12 explicit outer waters, beyond any that are bound to its centre. The other has no outer waters. The continuum has no hydrogen bonds, and hydrates small or highly charged ions too weakly, so without outer waters a reaction that neutralises charge is often too favourable by many powers of ten.", "structures": "The learned potential OrbMol-v2, with a cheap continuum and corrections from DFT, searched the number of bound waters, the donors, the protons' places, the shape and the conformation. The lowest forms were then relaxed in B3LYP-D4 by PySCF, in C-PCM water with SMD's radii, with def2-SVP on H to F, def2-TZVP on heavier atoms (less the main groups' f functions), and diffuse functions on N, chalcogens and halogens. They were ranked by their free energy in ωB97M-V, the main method, less 8 kJ/mol for each bound water, which is our estimate of its gain from outer waters. The lowest was given outer waters, as were any close second and any likely form with one or two more bound waters, which may last only among outer ones. The lowest of those was then taken, by that method and the potential's vibrations, or by DFT's own where those were in doubt. It's used in every method. The model with no outer waters uses the form from which that cluster was begun, which needn't be its own lowest. Except under its clusters, a species is described below as it is with no outer waters.", "outer_waters": "The learned potential searched about 250 arrangements of the outer waters on that form, and B3LYP-D4 relaxed the whole of the likeliest cluster in which the solute keeps its protons and ligands. Its vibrations are from one-sided differences of DFT's forces, less the potential's estimate of their anharmonic error. A solute X has the chemical potential of X(H₂O)₁₂, less that of (H₂O)₁₂ at a twelfth of the liquid's concentration. One minimum so stands for the liquid's many arrangements. Bound waters may come off as it relaxes, which leaves more than 12 outer ones, and those further ones are subtracted at water's own chemical potential. The solute's conformation isn't searched again among the waters, so it may keep an inner hydrogen bond that they would really open. A free ligand, or an ion with only water's ligands, usually has the mean of two or three independent searches. Any CCSD(T) value with outer waters is ωB97M-V's, plus what CCSD(T) changes in the reaction without them, in which each proton is for this counted as H₃O⁺ less H₂O. There is none if a species has another form among the waters.", "free_energies": "All methods share the terms for nuclear motion: a rigid rotor with B3LYP-D4's unscaled harmonic vibrations, from differences of its forces, with Grimme's free-rotor entropy for modes under about 100 cm⁻¹. Small imaginary wavenumbers, which waters' nearly free turns often give, count as real. The terms include the spin's multiplicity and the symmetry number, which for a complex and its clusters is that of its donors on the nearest ideal polyhedron, halved if it's chiral and its ligand isn't. A linear complex has the whole molecule's, if that is larger. Other forms, conformers and orbital degeneracy aren't counted. Solutes are at 1 mol/L, and water is the pure liquid.", "stand_ins": "So it searched again, with a closed-shell element standing in for the centre, for the forms of [Fe(C₃H₃NS)(H₂O)₅]³⁺. DFT relaxed both results with the real element, and the second was taken if it was clearly lower or a new form.", "energies": "Final energies are single points by PySCF, in the def2-TZVPD basis with density fitting, in SMD's continuum of water at 25 °C, with SMD18's radii for Br and I and at least 2 Å for each metal. Elements past Kr have def2's scalar-relativistic core potentials, and there is no other relativity, no spin–orbit coupling and no counterpoise correction. The second continuum is C-PCM, with 1.2 times the van der Waals radii (1.32 Å for H, and at least 2.4 Å for metals) and no surface tensions. The values in a vacuum are on the same structures. There most ions with two or more negative charges don't bind their last electrons, which only the basis holds in. Open shells are unrestricted. Several fillings of the centre's open shell were tried where its levels lie close.", "water": "With outer waters, a water molecule's chemical potential is the step from (H₂O)₁₂ to (H₂O)₁₃, by the means of about 16 searches of each. Without them, it's that of one molecule in the continuum, at 55.34 mol/L.", "properties": "Charges, spins and Wiberg's bond orders are of ωB97M-V's orbitals in SMD, in intrinsic atomic orbitals that are built on the free atoms' Hartree–Fock orbitals. The frontier levels are that calculation's too, where the lowest empty one is often a diffuse state, and the dipole is about the centre of mass.", "tests": "Of 464 species that were searched again with twice the starts, 13 came out over 14 kJ/mol lower with outer waters, which is 2.5 powers of ten in a constant, and 13 as much higher. The largest fall was 25 kJ/mol. Of 925 searches of outer waters on ions that had several, 1 ended over 25 kJ/mol above their middle one, or the lower of two. Such a stray is left out, but wouldn't be noticed in a complex with a ligand, which nearly always has only one. In 189 reactions with no outer waters, ωB97M-V/def2-QZVPPD was 2.9 kJ/mol from the main method on average (4.2% of their free energies' mean size). In 189 reactions with no outer waters, ωB97M-V by Psi4 was 0.9 kJ/mol from the main method on average (1.3% of their free energies' mean size).", "runs": "The runs below include those on rival forms, whose warnings needn't apply to the forms that are used."}, "results": [{"model": "with 12 outer waters", "equation": "[Fe(H₂O)₆]³⁺ + C₃H₃NS ⇌ [Fe(C₃H₃NS)(H₂O)₅]³⁺ + H₂O", "known_error": "Against 553 binding constants that were measured, or follow from measured constants, ωB97M-V's values with 12 outer waters were 2.5 powers of ten off on average (50% of their mean size), with a mean error of +1.8. The other methods' average misses were: PBE0-D3(BJ) 3.3, r²SCAN-D4 2.9, CCSD(T) 2.5 (on 131). Between like-charged cases that differ only in the ion or the ligand, the 2741 changes were off by 67% of their measured mean size, and 92% of the 1754 of a power of ten or more had the right sign. Within one oxidation state, the 2708 changes were off by 67% of their measured mean size, and 92% of the 1736 of a power of ten or more had the right sign. The check of ωB97M-V, whose marks were 2 powers of ten, 50% and 85%, was missed. For the 270 with a ligand that we class, like this one, as binding by one donor, the mean error was +0.3, with a standard deviation of 1.9. For the 19 with this ion, the mean error was +2.4, with a standard deviation of 4.2. Too few have this case's charges or this ligand to give an error for those.", "scatter": "Independent searches of one solute's outer waters scatter by about 6 kJ/mol, which here is a standard deviation of about 1.3 in the value.", "log₁₀ K of binding": {"ωB97M-V": 1.3, "PBE0-D3(BJ)": 2.1, "r²SCAN-D4": 1.3}, "agreement": "The 3 methods agree in sign, and span 0.8, or 62% of ωB97M-V's value. They share the structures and the model of the water, whose errors aren't in that spread."}, {"model": "with no outer waters", "equation": "[Fe(H₂O)₆]³⁺ + C₃H₃NS ⇌ [Fe(C₃H₃NS)(H₂O)₅]³⁺ + H₂O", "known_error": "Against 553 binding constants that were measured, or follow from measured constants, ωB97M-V's values with no outer waters were 9.3 powers of ten off on average (185% of their mean size), with a mean error of +9.3. The other methods' average misses were: PBE0-D3(BJ) 10.0, r²SCAN-D4 10.1, LC-ωPBE-D3(BJ) 10.4, CCSD(T) 9.1 (on 188). Between like-charged cases that differ only in the ion or the ligand, the 2741 changes were off by 121% of their measured mean size, and 93% of the 1754 of a power of ten or more had the right sign. Within one oxidation state, the 2708 changes were off by 120% of their measured mean size, and 93% of the 1736 of a power of ten or more had the right sign. The check of ωB97M-V, whose marks were 2 powers of ten, 50% and 85%, was missed. For the 270 with a ligand that we class, like this one, as binding by one donor, the mean error was +6.9, with a standard deviation of 5.1. For the 19 with this ion, the mean error was +18.2, with a standard deviation of 9.7. Too few have this case's charges or this ligand to give an error for those.", "log₁₀ K of binding": {"ωB97M-V": 1.4, "PBE0-D3(BJ)": 2.0, "r²SCAN-D4": 1.1, "LC-ωPBE-D3(BJ)": 2.9}, "agreement": "The 4 methods agree in sign, and span 1.8, or 129% of ωB97M-V's value. They share the structures and the model of the water, whose errors aren't in that spread.", "in_another_continuum": {"ωB97M-V in C-PCM": 4.8}}], "free_energy's_parts_kJ_per_mol": {"ωB97M-V energy in a vacuum": -188.0, "ωB97M-V SMD solvation": 165.0, "B3LYP-D4 nuclear motion, with spin and symmetry": 15.3, "total with no outer waters": -7.7, "ωB97M-V change to the model with outer waters": 0.5, "total with 12 outer waters": -7.2}, "species": [{"species": "[Fe(H₂O)₆]³⁺", "spin": "sextet", "spins_tried": ["sextet"], "ωB97M-V_⟨S²⟩": 8.754, "coordination_number": 6, "shape": "octahedral", "bonds_to_the_centre": [{"donor": "H₂O", "B3LYP-D4_lengths_Å": [2.031, 2.032, 2.033, 2.034, 2.035, 2.036], "ωB97M-V_bond_orders": [0.27, 0.26, 0.27, 0.27, 0.27, 0.27]}], "ωB97M-V_charges_e": {"Fe": 2.03, "H₂O, on average": 0.16}, "ωB97M-V_spin_on_the_centre": 4.42, "most_positive_proton": {"on": "O", "ωB97M-V_charge_e": 0.46, "B3LYP-D4_bond_length_Å": 0.974}, "ωB97M-V_levels_eV": {"highest filled": -12.939, "lowest empty": -2.692}, "ωB97M-V_dipole_D": 3.85, "ωB97M-V_SMD_solvation_energy_kJ_per_mol": -1959.8, "B3LYP-D4_zero_point_energy_kJ_per_mol": 389.2, "symmetry_number": 24, "searched": {"relaxations by the learned potential": 264, "constitutions ranked by DFT": 7, "forms that DFT began to relax": 4}, "its_clusters_with_outer_waters": [{"hydrogen_bonds_given_to_the_outer_waters": 12, "hydrogen_bonds_taken_from_them": 2, "ωB97M-V_charge_on_them_e": 1.03, "B3LYP-D4_bonds_to_the_centre_Å": {"H₂O": [2.023, 2.024, 2.038, 2.044, 2.055, 2.057]}, "ωB97M-V_chemical_potential_less_that_with_no_outer_waters_kJ_per_mol": -102.1}, {"hydrogen_bonds_given_to_the_outer_waters": 12, "hydrogen_bonds_taken_from_them": 1, "ωB97M-V_charge_on_them_e": 1.04, "B3LYP-D4_bonds_to_the_centre_Å": {"H₂O": [2.01, 2.022, 2.025, 2.03, 2.066, 2.083]}, "ωB97M-V_chemical_potential_less_that_with_no_outer_waters_kJ_per_mol": -101.3}, {"hydrogen_bonds_given_to_the_outer_waters": 12, "hydrogen_bonds_taken_from_them": 1, "ωB97M-V_charge_on_them_e": 1.06, "B3LYP-D4_bonds_to_the_centre_Å": {"H₂O": [2.021, 2.022, 2.025, 2.046, 2.066, 2.074]}, "ωB97M-V_chemical_potential_less_that_with_no_outer_waters_kJ_per_mol": -102.6}]}, {"species": "C₃H₃NS", "spin": "singlet", "ωB97M-V_most_negative_donor's_charge_e": -0.42, "ωB97M-V_levels_eV": {"highest filled": -9.382, "lowest empty": 1.013}, "ωB97M-V_dipole_D": 2.37, "ωB97M-V_SMD_solvation_energy_kJ_per_mol": -18.1, "B3LYP-D4_zero_point_energy_kJ_per_mol": 144.3, "symmetry_number": 1, "searched": {"relaxations by the learned potential": 88, "constitutions ranked by DFT": 1, "forms that DFT began to relax": 1}, "its_clusters_with_outer_waters": [{"hydrogen_bonds_given_to_the_outer_waters": 0, "hydrogen_bonds_taken_from_them": 2, "ωB97M-V_charge_on_them_e": -0.11, "ωB97M-V_chemical_potential_less_that_with_no_outer_waters_kJ_per_mol": 28.2}, {"hydrogen_bonds_given_to_the_outer_waters": 0, "hydrogen_bonds_taken_from_them": 1, "ωB97M-V_charge_on_them_e": -0.1, "ωB97M-V_chemical_potential_less_that_with_no_outer_waters_kJ_per_mol": 24.1}, {"hydrogen_bonds_given_to_the_outer_waters": 0, "hydrogen_bonds_taken_from_them": 1, "ωB97M-V_charge_on_them_e": -0.09, "ωB97M-V_chemical_potential_less_that_with_no_outer_waters_kJ_per_mol": 25.8}]}, {"species": "[Fe(C₃H₃NS)(H₂O)₅]³⁺", "spin": "sextet", "spins_tried": ["sextet"], "ωB97M-V_⟨S²⟩": 8.754, "coordination_number": 6, "shape": "octahedral", "opposite_each_other": ["H₂O and H₂O", "H₂O and H₂O", "H₂O and ring N of C₃H₃NS"], "bonds_to_the_centre": [{"donor": "ring N of C₃H₃NS", "B3LYP-D4_lengths_Å": [2.071], "ωB97M-V_bond_orders": [0.31]}, {"donor": "H₂O", "B3LYP-D4_lengths_Å": [2.041, 2.041, 2.044, 2.044, 2.069], "ωB97M-V_bond_orders": [0.26, 0.26, 0.26, 0.26, 0.23]}], "ωB97M-V_charges_e": {"Fe": 2.0, "C₃H₃NS": 0.21, "H₂O, on average": 0.16}, "ωB97M-V_spin_on_the_centre": 4.4, "most_positive_proton": {"on": "O", "ωB97M-V_charge_e": 0.459, "B3LYP-D4_bond_length_Å": 0.974}, "ωB97M-V_levels_eV": {"highest filled": -10.196, "lowest empty": -2.67}, "ωB97M-V_dipole_D": 17.37, "ωB97M-V_SMD_solvation_energy_kJ_per_mol": -1782.2, "B3LYP-D4_zero_point_energy_kJ_per_mol": 474.5, "symmetry_number": 4, "searched": {"relaxations by the learned potential": 396, "constitutions ranked by DFT": 11, "forms that DFT began to relax": 12}, "B3LYP-D4_harmonic_wavenumbers_cm⁻¹": "17 53 83 105 117 133 134 146 152 160 163 167 172 180 193 195 201 229 302 308 324 340 350 389 393 434 434 438 466 623 637 642 646 649 658 662 741 802 836 892 923 930 1077 1126 1254 1347 1424 1551 1561 1569 1570 1576 1577 3257 3260 3273 3704 3706 3707 3711 3717 3787 3787 3788 3790 3797", "B3LYP-D4_atoms_Å": "Fe 0.000 0.000 0.000; C 1.402 3.580 -1.885; C 1.363 2.571 -0.970; N 0.355 1.651 -1.199; C -0.366 1.948 -2.270; S 0.149 3.364 -3.047; H 2.089 4.424 -1.933; H 2.027 2.442 -0.118; H -1.204 1.347 -2.622; O 1.335 0.581 1.435; O -1.401 -0.745 -1.283; O -0.379 -1.665 1.169; O 1.479 -1.017 -0.972; O -1.473 1.002 1.003; H 2.150 0.062 1.559; H 1.002 0.820 2.318; H -1.190 -1.541 -1.802; H -2.320 -0.832 -0.971; H -0.727 -2.473 0.752; H 0.283 -1.939 1.828; H 2.225 -0.543 -1.382; H 1.839 -1.821 -0.555; H -1.753 0.657 1.869; H -1.448 1.974 1.071", "its_clusters_with_outer_waters": [{"hydrogen_bonds_given_to_the_outer_waters": 10, "hydrogen_bonds_taken_from_them": 2, "ωB97M-V_charge_on_them_e": 0.87, "B3LYP-D4_bonds_to_the_centre_Å": {"ring N of C₃H₃NS": [2.127], "H₂O": [2.007, 2.031, 2.032, 2.074, 2.076]}, "ωB97M-V_chemical_potential_less_that_with_no_outer_waters_kJ_per_mol": -84.5}], "the_first_cluster's_B3LYP-D4_atoms_Å": "Fe 0.000 0.000 0.000; C 1.041 3.914 -1.557; C 1.178 2.767 -0.830; N 0.156 1.860 -1.019; C -0.750 2.294 -1.873; S -0.403 3.841 -2.492; H 1.701 4.779 -1.591; H 1.991 2.528 -0.148; H -1.638 1.731 -2.157; O 1.000 0.750 1.601; O -0.919 -0.838 -1.607; O -0.378 -1.723 1.092; O 1.758 -0.580 -0.775; O -1.770 0.795 0.740; H 1.777 0.230 1.956; H 0.480 1.084 2.385; H -0.570 -1.743 -1.863; H -1.910 -0.966 -1.570; H -1.025 -2.367 0.683; H 0.433 -2.240 1.365; H 2.613 -0.136 -0.479; H 1.956 -1.555 -0.889; H -2.042 0.327 1.576; H -1.670 1.765 1.007; O 1.877 -3.022 1.662; H 2.110 -3.256 0.730; H 1.860 -3.851 2.163; O -2.156 -3.357 -0.046; H -2.659 -3.981 0.499; H -2.812 -2.762 -0.479; O -0.861 -4.424 -4.502; H -1.227 -5.322 -4.467; H -1.528 -3.909 -4.983; O -0.258 -3.375 -2.057; H -0.933 -3.662 -1.404; H -0.507 -3.773 -2.928; O 2.183 -3.181 -1.014; H 2.904 -3.501 -1.576; H 1.329 -3.408 -1.472; O -0.476 1.613 3.651; H -0.074 1.697 4.528; H -1.104 0.857 3.698; O 3.072 -0.697 2.421; H 3.355 -0.669 3.347; H 2.747 -1.616 2.249; O -2.063 -0.550 3.042; H -2.854 -1.002 3.373; H -1.487 -1.240 2.655; O -3.513 -1.450 -1.479; H -3.924 -1.670 -2.329; H -3.971 -0.634 -1.147; O 4.032 0.399 0.090; H 3.894 0.090 1.014; H 4.057 1.367 0.144; O -1.486 3.239 1.649; H -1.074 2.913 2.479; H -0.788 3.740 1.198; O -4.308 0.924 -0.508; H -3.443 0.980 -0.048; H -4.971 0.953 0.198"}], "run_times": ["a search by a learned potential (OrbMol-v2, with a cheap continuum), with single points by B3LYP-D4 in C-PCM water in PySCF, 3 runs (3 to 22 atoms): 18 to 140 s each on 8 vCPUs (AMD EPYC, Intel Xeon).", "relaxation of the likeliest forms by B3LYP-D4 in C-PCM water, in PySCF (22 atoms): 554 s on 8 vCPUs (AMD EPYC).", "a search by a learned potential (OrbMol-v2, with a cheap continuum), with single points and forces by B3LYP-D4 in C-PCM water in PySCF, 3 runs (22 to 27 atoms): 166 to 1,424 s each on 8 vCPUs (AMD EPYC).", "relaxation of the likeliest forms by B3LYP-D4 in C-PCM water, in PySCF, 2 runs (3 to 8 atoms): 17 to 32 s each on 4 vCPUs (AMD EPYC).", "vibrations by B3LYP-D4 in C-PCM water, in PySCF, 2 runs (3 to 8 atoms): 5 to 63 s each on 4 vCPUs (AMD EPYC).", "def2-TZVPD single points in PySCF, in four functionals in SMD water, and in ωB97M-V also in C-PCM and a vacuum, 7 runs (3 to 24 atoms): 11 to 1,505 s each on 4 vCPUs (AMD EPYC).", "vibrations by B3LYP-D4 in C-PCM water, in PySCF, 2 runs (19 to 24 atoms): 302 to 1,109 s each on 16 vCPUs (AMD EPYC, Intel Xeon).", "a search of outer waters by a learned potential (OrbMol-v2, with a cheap continuum), 7 runs (44 to 60 atoms): 746 to 1,327 s each on 32 vCPUs (AMD EPYC).", "relaxation with outer waters by B3LYP-D4 in C-PCM water, in PySCF, 6 runs (44 to 55 atoms): 429 to 1,444 s each on 16 vCPUs (AMD EPYC, Intel Xeon).", "vibrations with outer waters by B3LYP-D4 in C-PCM water, in PySCF, 17 runs (44 to 60 atoms): 1,244 to 2,648 s each on 32 vCPUs (AMD EPYC, Intel Xeon).", "def2-TZVPD single points in PySCF, in three functionals in SMD water, 6 runs (44 to 55 atoms): 458 to 1,897 s each on 16 vCPUs (AMD EPYC, Intel Xeon).", "relaxation of the likeliest forms by B3LYP-D4 in C-PCM water, in PySCF, 2 runs (24 to 27 atoms): 790 to 990 s each on 16 vCPUs (AMD EPYC).", "a search by a learned potential (OrbMol-v2, with a cheap continuum and a closed-shell stand-in for the centre), with single points and forces by B3LYP-D4 in C-PCM water in PySCF (24 atoms): 373 s on 8 vCPUs (Intel Xeon).", "def2-TZVPD single points in PySCF, in four functionals in SMD water, and in ωB97M-V also in C-PCM and a vacuum, 2 runs (27 atoms): 779 to 822 s each on 8 vCPUs (AMD EPYC).", "relaxation with outer waters by B3LYP-D4 in C-PCM water, in PySCF (60 atoms): 1,839 s on 32 vCPUs (AMD EPYC).", "def2-TZVPD single points in PySCF, in three functionals in SMD water (60 atoms): 2,157 s on 32 vCPUs (AMD EPYC)."]}